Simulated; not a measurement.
{"formula": "La3OsO7", "space_group": "Cmcm", "property": "dielectric response", "method": {"name": "r²SCAN finite displacements for the vibrations and the Born charges, by forces and Berry phases, and HSE06 perturbation theory for the electronic permittivity, at 0 K, in its magnetic order and averaged over that order's domains", "program": "dft", "known_error": "In our tests of this method on magnetic insulators in which HSE06 gave a value, most of them with a U, the electronic permittivity was typically 5% from the measured one (12 crystals, whose mean errors reached 10%), and the static one typically 7% (15, many measured at room temperature, whose mean errors reached 21%), but no tested crystal had a moment on a 4d or 5d metal."}, "notes": ["Perturbation theory here doesn't take r²SCAN with spin, so the electronic permittivity is HSE06's, on the same structure.", "The indices and the reflectance, at normal incidence, hold well below the gap and above the vibrations, and the polarisability is by Clausius and Mossotti's relation. A single permittivity is a mean over directions, and the single index and the reflectance follow from the mean electronic permittivity. The principal indices are listed lowest first, and the birefringence is their spread.", "Tensors have x along a and y in the plane of a and b, and a Born tensor is that of the atom at its site's listed position, with a row for each direction of the field. An element's sites are numbered in the structure's order.", "The listed frequencies are harmonic, at Γ and transverse, with each degenerate set given once. Stability away from Γ wasn't calculated.", "The values leave out spin–orbit coupling.", "The remaining notes are on the crystal's structure and ground state.", "With spin–orbit coupling a gap in r²SCAN is usually too narrow, so it needn't be nearer the real one than the gap without.", "The magnetic orders were compared without spin–orbit coupling, which is strong on Os, and can change which is lowest.", "r²SCAN can choose the wrong magnetic order, or give one to a crystal that really has none."], "caution": "Some of these results are doubtful; see the notes after them.", "values": {"static_permittivity": 36.0, "electronic_permittivity": 4.88, "ionic_permittivity": 31.1, "refractive_index": 2.21, "principal_refractive_indices": [2.16, 2.202, 2.265], "birefringence": 0.105, "reflectance_below_the_gap": 0.142, "electronic_polarisability_Å3_per_formula_unit": 21.6, "static_permittivity_tensor": [[22.2, 0, 0], [0, 63.6, 0], [0, 0, 22.3]], "electronic_permittivity_tensor": [[4.85, 0, 0], [0, 4.67, 0], [0, 0, 5.13]], "born_charges_e": [{"site": "La1", "mean": 4.21, "tensor": [[3.62, 0, 0], [0, 4.28, 0.07], [0, 0.36, 4.73]]}, {"site": "La2", "mean": 4.4, "tensor": [[5.13, 0.11, 0], [-0.22, 4.13, 0], [0, 0, 3.95]]}, {"site": "Os", "mean": 6.19, "tensor": [[5.61, 0, 0], [0, 6.1, 0.13], [0, -1.21, 6.86]]}, {"site": "O1", "mean": -2.89, "tensor": [[-1.58, 0, 0], [0, -1.34, 0], [0, 0, -5.75]]}, {"site": "O2", "mean": -2.89, "tensor": [[-3.02, 0.05, 0], [0.13, -3.06, 0], [0, 0, -2.6]]}, {"site": "O3", "mean": -2.63, "tensor": [[-2.97, 1.24, -0.15], [1.26, -2.79, 0.16], [-0.3, 0.17, -2.13]]}], "infrared_active_frequencies_cm-1": [41, 42, 92, 103, 111, 117, 126, 129, 157, 196, 210, 213, 251, 280, 284, 296, 304, 330, 332, 350, 381, 391, 404, 444, 455, 466, 528, 528, 564], "permittivity_that_each_adds": [0.35, 12.1, 0.0, 0.0, 4.72, 0.26, 0.53, 0.19, 2.45, 0.03, 0.02, 0.08, 3.14, 0.38, 1.44, 0.0, 0.09, 1.41, 1.11, 0.87, 0.07, 0.19, 0.16, 0.14, 0.36, 0.21, 0.25, 0.27, 0.38], "other_optical_frequencies_cm-1": [80, 84, 109, 112, 118, 133, 145, 151, 164, 169, 191, 225, 232, 255, 291, 296, 317, 319, 325, 335, 339, 351, 354, 388, 418, 448, 450, 474, 511, 554, 607, 613, 675, 755], "highest_polar_longitudinal_frequency_cm-1": 693}, "structure": {"cell": {"a": 11.211, "b": 7.509, "c": 7.636}, "sites": [["La", "4a", 0, 0, 0], ["La", "8g", 0.2235, 0.3105, 0.25], ["Os", "4b", 0, 0.5, 0], ["O", "4c", 0, 0.4299, 0.25], ["O", "8g", 0.1303, 0.0306, 0.25], ["O", "16h", 0.1235, 0.3168, 0.538]], "relaxed_in": "r²SCAN", "starting_structure": "a calculated one from the Materials Project"}, "ground_state": {"method": "r²SCAN", "program": "dft", "energy_above_hull_meV_per_atom": 0, "magnetic_order": "antiferromagnetic"}, "notes_on_the_results": {"notes": ["Those differ slightly, which adds to the error of any difference between the runs, and can by itself fail a check.", "Of the 31.1 that the ions add to the mean permittivity, 12.1 comes from the vibration at 42 cm⁻¹ (kinetic energy 83% La), 4.72 from that at 111 cm⁻¹ (62% La, 22% O and 16% Os) and 3.14 from that at 251 cm⁻¹ (77% O and 13% Os). The lowest vibration that adds 0.1 or more is at 41 cm⁻¹ (96% La), and adds 0.35. The polar vibrations' mean frequency, weighted by what each adds and taken over inverse squares, is 64 cm⁻¹.", "The lowest optical vibration's kinetic energy is 96% La, and the highest one's 100% O.", "Where the gap without exact exchange is narrow or closed, as it is here, HSE06's electronic permittivity can be far off.", "The structure's symmetry forbids piezoelectricity.", "For comparison, the crystal was relaxed again and calculated wholly in PBEsol, with a U of 2.5 eV on Os. Its volume there is 2.2% smaller. Its gap on the k-mesh is then 1.26 eV. That gives a mean electronic permittivity of 6.10 and a static one of 36.0, with the lowest vibration at 43 cm⁻¹. That relaxation, and any run in PBEsol with phonons or Berry phases, count in this record's times, but not in its values.", "The remaining notes are on the crystal's structure and ground state.", "The ground state's band edges weren't searched for again with spin–orbit coupling, so its gap with that may be too wide.", "Without a U, the gap in r²SCAN of a compound with moments on an open d shell can be several times too narrow."]}, "run_times": {"this_property": ["r²SCAN finite-difference Γ-point phonons with their ground state (44 atoms, 36 k-points, spin-polarised): 20 min on 16 vCPUs (AMD EPYC).", "r²SCAN single point with Berry-phase polarisation, 39 runs (44 atoms, 90 k-points, spin-polarised): 35 s to 3.0 min each on 16 vCPUs, summing to 78 min.", "HSE06 single point (44 atoms, 18 k-points, spin-polarised): 2.0 min on 16 vCPUs (AMD EPYC).", "HSE06 DFPT permittivity and Born charges with their ground state (44 atoms, 18 k-points, further k-points of its own for the field's response, spin-polarised): 28 min on 32 vCPUs (AMD EPYC).", "r²SCAN finite-difference Γ-point phonons with their ground state (44 atoms, 144 k-points, spin-polarised): 6.9 h on 16 vCPUs (AMD EPYC).", "PBEsol+U single point, 2 runs (44 atoms, spin-polarised): 14 s (18 k-points) and 32 s (75 k-points) on 16 vCPUs (AMD EPYC).", "PBEsol+U relaxation (44 atoms, 18 k-points, spin-polarised, 6 steps): 25 s on 16 vCPUs (AMD EPYC).", "PBEsol+U single point with band energies, 2 runs (44 atoms, 75 k-points, spin-polarised): 45 s (bands at 22 k-points) and 92 s (bands at 67 k-points) on 16 vCPUs (AMD EPYC).", "PBEsol+U DFPT Γ-point phonons, permittivity and Born charges with their ground state (44 atoms, 40 k-points, further k-points of its own for the field's response, spin-polarised): 23 min on 16 vCPUs (AMD EPYC).", "PBEsol+U DFPT Γ-point phonons with their ground state (44 atoms, 144 k-points, spin-polarised): 54 min on 16 vCPUs (AMD EPYC).", "Together these used 173 vCPU-hours."]}}